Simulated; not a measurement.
{"material": "amorphous Zn₅₇Zr₂₇W₁₀Ga₆ oxide", "family": "amorphous oxide semiconductors", "design": {"base": "Zn", "second": "Ga", "second_percent": 6, "third": "W", "third_percent": 10, "fourth": "Zr", "fourth_percent": 27}, "nominal_atomic_percent": {"Ga": 2.4, "O": 60.0, "W": 4.0, "Zn": 22.8, "Zr": 10.8}, "method": "One cell of this glass, which learned potentials quenched from the melt and DFT then relaxed. One cell's values scatter about the glass's. Springs kept the hot anions from pairing. So fast a quench leaves more disorder than a real glass has, and the composition may really crystallise or unmix. VASP then calculated the cells in r²SCAN+rVV10 at one k-point, without spin. A cell counts as relaxed if no force is over 0.15 eV/Å. A learned potential proposes how the ions follow a strain or a field, and directions in which it slides are pinned. That can leave one cell's modulus a fifth too high. The moduli are Voigt's averages, an upper bound. Neighbours are counted within 1.32 times the cation's usual distance to its three nearest anions, and their means are over the cations. The mean bond length averages each kind of bond's median. The formation energy is from the elements' crystals and molecules, whose runs had their own cutoff and k-meshes, with no correction. The electrons' responses are plain r²SCAN's. The spectrum is of independent electrons on a finer mesh, with the empty bands raised by HSE06's shift. Tauc's line is fitted where α is 30,000 to 200,000 per cm, and no gap is given where it ends well below the cells' lowest transitions. The index is at 633 nm, from ε∞ in a finite field, with that spectrum's dispersion.", "check_against_measurements": {"summary": "Against measurements on dense films and bulk glasses of oxides and oxynitrides, this method's mean error, and its root-mean-square error in a change, were: density 1% low and 5% (45 cases); Young's modulus 18% low and 21% (29 cases); index 1% high and 3% (34 cases); dielectric constant κ 3% low and 37% (76 cases); Tauc gap 13% low and 23% (31 cases, and 1 with no value). Over amorphous materials of all sorts, they were 1% high and 2% for 50 bond lengths, and 1% high and 13% for 53 coordination numbers. No formation energy or thermal conductivity was compared.", "properties": {"density": {"bar": "met", "least_change_taken_as_resolved": "12%"}, "Young's modulus": {"bar": "missed, with an error in a change of 21% (23% among films), against a bar of 11% and 64% for predicting no change", "least_change_taken_as_resolved": "26%"}, "refractive index": {"bar": "missed, with an error in a change of 4.1% among films, against a bar of 3.5% and 19% for predicting no change", "least_change_taken_as_resolved": "7%"}, "dielectric constant κ": {"bar": "missed, with an error in a change of 37% (45% among films), against a bar of 15% and 90% for predicting no change", "least_change_taken_as_resolved": "57%"}, "mean bond length": {"bar": "missed, with an error in a change of 2.7% among films, against a bar of 2% and 22% for predicting no change", "least_change_taken_as_resolved": "4%"}, "mean coordination number": {"bar": "missed, with an error in a change of 13% (15% among films), against a bar of 10% and 69% for predicting no change", "least_change_taken_as_resolved": "17%"}}}, "atoms_in_the_cell": {"Ga": 4, "O": 60, "W": 4, "Zn": 22, "Zr": 10}, "density_g_per_cm3": 5.728, "youngs_modulus_gpa": 101.183, "mean_coordination": 5.075, "mean_bond_length_angstrom": 2.012, "formation_energy_ev_per_atom": -2.344, "static_dielectric_constant": 15.773, "refractive_index": 2.043, "bulk_modulus_gpa": 99.481, "shear_modulus_gpa": 38.025, "electronic_dielectric_constant": 4.015, "hse06_gap_between_levels_at_gamma_ev": 4.205, "failures": [], "structure_from_the_learned_potential": {"cubic_cell_side_angstrom": 10.812, "positions_angstrom": {"Ga": [[10.634, 4.028, 7.124], [6.496, 9.089, 10.727], [9.552, 4.825, 4.162], [3.888, 2.818, 4.3]], "O": [[7.777, 4.733, 4.688], [6.626, 2.74, 9.486], [7.347, 2.188, 5.723], [9.639, 5.697, 10.473], [4.934, 3.913, 5.276], [5.191, 0.223, 9.989], [2.265, 1.874, 10.077], [2.929, 9.398, 9.876], [0.296, 5.765, 7.583], [6.91, 0.487, 7.718], [0.04, 7.709, 1.369], [1.244, 4.32, 0.433], [8.093, 4.009, 0.767], [6.478, 10.19, 1.345], [2.959, 6.574, 1.459], [9.479, 0.434, 8.288], [4.534, 1.138, 4.391], [3.367, 3.966, 2.814], [9.362, 9.052, 3.301], [0.159, 8.886, 6.728], [1.819, 7.228, 10.101], [5.964, 4.977, 7.524], [9.966, 6.686, 4.926], [10.032, 1.033, 5.47], [10.59, 3.808, 5.314], [6.564, 6.029, 9.9], [1.059, 7.894, 3.834], [3.729, 1.226, 1.52], [4.68, 6.475, 4.313], [3.399, 4.703, 8.166], [9.44, 2.994, 3.142], [6.933, 8.905, 9.0], [2.272, 7.601, 7.575], [2.324, 5.649, 5.52], [0.337, 10.27, 10.397], [1.316, 0.144, 4.272], [0.817, 2.754, 7.944], [8.32, 9.497, 6.029], [0.939, 2.367, 2.1], [10.049, 8.349, 9.119], [4.456, 3.822, 0.104], [9.96, 2.405, 10.508], [7.184, 0.191, 3.771], [8.778, 6.368, 2.638], [1.471, 0.047, 7.939], [8.058, 8.212, 0.687], [0.184, 5.255, 2.903], [4.743, 9.387, 3.436], [4.373, 1.937, 7.802], [2.117, 2.85, 4.81], [3.026, 8.517, 5.242], [6.82, 7.918, 4.263], [2.651, 9.293, 1.692], [8.885, 3.607, 7.732], [5.428, 9.783, 6.023], [6.181, 2.441, 2.549], [8.296, 7.16, 7.433], [4.934, 8.079, 0.291], [6.136, 5.611, 1.936], [5.201, 7.306, 6.619]], "W": [[5.76, 1.346, 8.741], [3.156, 8.097, 0.487], [4.857, 8.437, 5.036], [10.23, 7.496, 3.067]], "Zn": [[7.282, 9.15, 2.802], [4.269, 5.703, 2.551], [9.591, 6.444, 8.664], [1.748, 4.69, 3.954], [3.256, 0.291, 10.674], [6.138, 0.684, 5.52], [2.038, 5.931, 8.578], [8.857, 10.618, 4.596], [8.264, 7.583, 5.563], [9.827, 8.965, 0.167], [7.171, 4.002, 6.453], [2.388, 9.561, 3.596], [7.602, 2.632, 3.821], [2.698, 2.858, 8.291], [5.214, 4.613, 9.306], [6.49, 6.946, 8.132], [6.12, 3.697, 1.157], [8.503, 3.482, 9.655], [0.761, 10.677, 6.131], [6.645, 5.991, 3.794], [8.826, 1.685, 6.918], [0.652, 6.12, 0.384]], "Zr": [[5.359, 0.595, 2.583], [0.479, 2.006, 4.091], [1.159, 7.291, 5.901], [7.75, 6.103, 0.646], [4.288, 5.459, 6.265], [2.774, 3.06, 0.967], [10.258, 3.588, 1.29], [8.593, 9.392, 7.931], [1.214, 8.992, 8.668], [0.312, 1.174, 9.337]]}}, "structure_relaxed_by_dft": {"cubic_cell_side_angstrom": 10.783, "positions_angstrom": {"Ga": [[10.564, 4.014, 7.069], [6.502, 9.126, 10.68], [9.461, 4.855, 4.075], [3.865, 2.859, 4.287]], "O": [[7.841, 5.257, 5.013], [6.494, 2.713, 9.412], [7.357, 2.325, 5.583], [9.69, 5.622, 10.716], [4.896, 3.942, 5.303], [5.211, 0.134, 9.876], [2.251, 1.868, 9.996], [3.001, 9.342, 9.807], [0.281, 5.69, 7.655], [6.913, 0.584, 7.542], [0.045, 7.732, 1.392], [1.242, 4.275, 0.258], [7.978, 3.966, 0.676], [6.499, 10.253, 1.33], [2.92, 6.549, 1.45], [9.465, 0.359, 8.197], [4.496, 1.172, 4.376], [3.343, 3.953, 2.78], [9.33, 9.051, 3.266], [0.164, 8.855, 6.765], [1.826, 7.221, 10.115], [5.918, 4.996, 7.541], [10.119, 6.678, 4.907], [9.956, 0.983, 5.405], [10.486, 3.8, 5.243], [6.532, 6.04, 9.939], [1.112, 7.994, 3.804], [3.668, 1.188, 1.462], [4.612, 6.457, 4.322], [3.367, 4.671, 8.152], [9.306, 3.155, 3.054], [7.019, 8.919, 8.965], [2.315, 7.522, 7.588], [2.281, 5.607, 5.539], [0.38, 10.245, 10.361], [1.339, 0.192, 4.266], [0.775, 2.676, 7.816], [8.293, 9.135, 5.991], [0.867, 2.439, 2.074], [10.091, 8.248, 9.164], [4.395, 3.841, 0.122], [9.89, 2.38, 10.427], [7.212, 0.235, 3.781], [8.776, 6.313, 2.715], [1.512, 0.02, 7.926], [8.031, 8.204, 0.73], [0.272, 5.319, 2.805], [4.604, 9.447, 3.417], [4.292, 1.867, 7.713], [2.073, 2.87, 4.779], [3.062, 8.476, 5.282], [6.678, 7.984, 4.171], [2.585, 9.282, 1.654], [8.82, 3.553, 7.704], [5.413, 9.853, 5.977], [6.095, 2.404, 2.523], [8.361, 6.999, 7.585], [4.974, 8.098, 0.372], [6.125, 5.57, 1.981], [5.265, 7.33, 6.594]], "W": [[5.708, 1.3, 8.622], [3.176, 8.106, 0.482], [4.926, 8.449, 5.035], [10.256, 7.511, 3.103]], "Zn": [[7.314, 9.153, 2.734], [4.231, 5.701, 2.548], [9.645, 6.309, 8.861], [1.725, 4.704, 3.94], [3.254, 0.297, 10.55], [6.103, 0.816, 5.475], [1.977, 5.852, 8.654], [8.808, 10.405, 4.703], [8.267, 7.185, 5.652], [9.829, 8.954, 0.2], [7.149, 4.049, 6.438], [2.499, 9.629, 3.604], [7.663, 2.282, 3.637], [2.646, 2.845, 8.201], [5.158, 4.627, 9.309], [6.505, 6.934, 8.165], [6.053, 3.663, 1.144], [8.37, 3.388, 9.583], [0.791, 10.675, 6.124], [6.545, 5.993, 3.816], [8.756, 1.671, 6.847], [0.908, 6.097, 0.724]], "Zr": [[5.252, 0.562, 2.545], [0.448, 2.024, 4.054], [1.267, 7.333, 5.856], [7.723, 6.092, 0.713], [4.257, 5.492, 6.289], [2.71, 3.04, 0.944], [10.158, 3.678, 1.14], [8.711, 9.219, 7.878], [1.256, 8.92, 8.664], [0.297, 1.148, 9.261]]}}, "run_times": ["melt and quench on the learned potential PET-MAD-S 1.6 (with VASP's single points, to correct its pressure), 6 runs (100 atoms): 2,185 to 4,380 s each on 16 vCPUs (AMD EPYC, Intel Xeon).", "r²SCAN+rVV10 relaxation in VASP, 6 runs (100 atoms): 610 to 4,135 s each on 16 vCPUs (AMD EPYC, Intel Xeon).", "r²SCAN response to a field in VASP, 4 runs (100 atoms): 3,077 to 3,407 s each on 16 vCPUs (AMD EPYC).", "r²SCAN+rVV10 force constants in VASP, 4 runs (100 atoms): 1,329 to 1,534 s each on 16 vCPUs (AMD EPYC).", "r²SCAN+rVV10 elastic constants in VASP, 6 runs (100 atoms): 1,579 to 2,533 s each on 16 vCPUs (AMD EPYC, Intel Xeon).", "HSE06 levels in VASP, 4 runs (100 atoms): 243 to 505 s each on 16 vCPUs (AMD EPYC, Intel Xeon).", "r²SCAN optical spectrum in VASP, 4 runs (100 atoms): 1,428 to 1,781 s each on 16 vCPUs (AMD EPYC)."]}